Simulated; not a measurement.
{"formula": "GeSi", "space_group": "F-43m", "property": "point defect", "of": {"defect": "Zr on Si's site"}, "method": {"name": "r²SCAN supercell at one k-point, searched from several starting structures in PBEsol, corrected for its size, and set against HSE06's band edges, with the energies of the states that are stable or nearly so from a larger supercell of 128 atoms", "program": "VASP 6.6.1, with our DFT code for the band edges and the permittivity, and pydefect 0.10.1 for the correction", "known_error": "Twenty-nine levels of Ti to Cu, nearly all in tetrahedral semiconductors, were 0.2 eV from measured ones on average, but both in gaps of over 3.5 eV were 0.8 too high; formation energies were 0.5 eV off for Schottky and Frenkel pairs, nearly all in halides, and a like calculation of neutral oxygen vacancies was 0.8 eV off; those tests had no larger supercell and no 4d or 5d guest."}, "notes": ["Where Zr has a partly filled d or f shell, its levels are less sure, since r²SCAN misplaces such a shell."], "caution": "Some of these results are doubtful; see the notes after them.", "values": {"host_band_gap_eV": 1.1, "stable_charges": [0], "transition_levels": [], "formation_energy_with_fermi_level_at_valence_band_top_eV": {"+1": 3.96, "0": 3.64, "-1": 5.04, "-2": 6.26, "-3": 7.82}, "formation_energy_with_fermi_level_in_mid_gap_eV": 3.64, "growth_for_these_energies": {"favours_the_defect": "most", "chemical_potentials_from_elements_at_0_K_eV": {"Zr": -1.97, "Si": 0.0}, "in_equilibrium_with": ["the phases into which the crystal would decompose, in its place", "elemental Si", "solid ZrSi₂ from the Materials Project"]}}, "structure": {"cell": {"a": 5.545}, "sites": [["Ge", "4a", 0, 0, 0], ["Si", "4c", 0.25, 0.25, 0.25]], "relaxed_in": "r²SCAN", "starting_structure": "a calculated one from the Materials Project"}, "ground_state": {"method": "r²SCAN", "program": "our DFT code", "energy_above_hull_meV_per_atom": 13, "magnetic_order": "none"}, "notes_on_the_results": {"notes": ["Charges from +2 to −4 were calculated, in a supercell of 54 atoms whose images lie 11.8 Å apart. There, at one mean-value k-point, away from Γ, VASP relaxed 30 defect structures with PBEsol, and then, with r²SCAN, the best at each charge that the defect held. A relaxation stops, often at its first step in the second functional, once it is predicted to gain under 4 meV more in the first or 8 meV in the second, and that gain is counted. One that runs out of steps may have up to 50 meV left. The size correction (after Kumagai and Oba) uses a static permittivity of 13.0.", "Aligned by the mean electrostatic potential, HSE06's valence-band top lies 0.20 eV below r²SCAN's, and its conduction-band bottom 0.13 eV above r²SCAN's, whose gap is 0.78 eV with the supercell's settings. Unless it is said below, a deep level stays put while those edges move, so its depth changes by that edge's shift.", "With r²SCAN, VASP also relaxed the states that are stable or nearly so in a larger supercell, of 128 atoms whose images lie 15.7 Å apart, and corrected them likewise. That changed their energies by +0.13 eV at 0, +0.20 eV at −1 and +0.15 eV at −2. The results include those changes, while the structures and any other state's energy are the first cell's. Counting from the valence-band top, the first cell alone gave no level in the gap. A still larger cell might move the formation energy by up to as much again, either way.", "The defect is neutral at every Fermi level, with no level in the gap. No positive state was found to be stable in the gap (though the crossing (+1/0) lies only 0.32 eV inside the valence band). No negative state was found to be stable in the gap (though the crossing (0/−1) lies only 0.31 eV inside the conduction band).", "At a charge of 0, it has 4 Ge at 2.55 to 2.97 Å, where Si had 4 Ge at 2.40 Å, and lies 1.1 Å off the site.", "At a charge of +2 it or the atoms near it can rearrange, but the best such structure that was found misses being stable by 0.41 eV where it comes nearest: it has 4 Ge at 2.62 to 2.76 Å, where Si had 4 Ge at 2.40 Å, and lies 0.9 Å off the site.", "These energies put the crystal 13 meV per atom above its competing phases of other formulas, which is within the functional's error, so it is taken as level with them, which narrows the chemical potentials' range or fixes them.", "These numbers aren't settled, and are only for information. With the Fermi level at the valence-band top, the formation energy came out at 4.05 eV at a charge of +2.", "With the Fermi level at the valence-band top, the formation energy is 9.66 eV at a charge of −4. By these runs that charge is never stable, and in a larger cell the defect may not keep it.", "At a charge of −3, where it isn't stable, the last carriers may be the band's own, which only so small a cell holds near the defect. An electron that might trap itself beside it wasn't sought. Only the nearest neighbours are listed, so longer bonds may be left out.", "Another form of this crystal is 5 meV per atom lower, so this one may be unstable to a distortion that this supercell can't hold.", "The functionals r²SCAN, HSE06 and DD-RSH-CAM disagree on whether this defect can turn positive (a donor level): in r²SCAN it is stable at a charge of 0; in HSE06 and DD-RSH-CAM at +2 and 0. A level counts here however deep it is, and needn't dope the crystal. The one level that can be compared is (+2/0): HSE06 and DD-RSH-CAM put it 5% and 4% of the way up their gaps, and differ by 1% of the gap. These results aren't independent: each hybrid starts from r²SCAN's structures and spins and tries no other charge, and r²SCAN takes HSE06's band edges.", "Across a series of dopants on Si's site in this crystal, r²SCAN, HSE06 and DD-RSH-CAM mostly agree on the trend of the levels that all three give as values. Among 7 dopants, 18 pairs of those levels have the same charges and lie at least 5% of the gap apart in some functional, and all three put 15 of these pairs in the same order. That leaves out any level that one of them doesn't settle, on which they may agree less. On whether a dopant can turn positive, negative, both or neither anywhere in the gap, they agree for 11 of the 14 whose stable charges all three give.", "The remaining notes are on the crystal's structure and ground state.", "At its size, the gap in r²SCAN is typically 20 to 40% too narrow, by our tests, and can be under half the real one."]}, "run_times": {"this_property": ["Our DFT code, r²SCAN single point (2 atoms, 6×6×6 k-mesh): 2 s on 4 vCPUs (AMD EPYC 9R05).", "Our DFT code, HSE06 single point with band energies (2 atoms, 7×7×7 k-mesh, bands at 3 k-points): 6 s on 16 vCPUs (AMD EPYC).", "Our DFT code, r²SCAN single point with band energies (2 atoms, 432 k-points, bands at 4 k-points): 3 s on 4 vCPUs (Intel Xeon 6975P-C).", "Our DFT code, r²SCAN DFPT Γ-point phonons, permittivity and Born charges with their ground state (2 atoms, 7×7×7 k-mesh, 10×10×10 k-mesh for the density and further k-points of its own for the field's response): 12 s on 4 vCPUs (Intel Xeon 6975P-C).", "pydefect, finite-size charge corrections, 36 runs: 1 to 4 s each on 4 vCPUs (AMD EPYC), summing to 75 s.", "Its runs, timed or not, include those on the perfect crystal, and any on an element, but not those behind its hull of competing phases."]}}